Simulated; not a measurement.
{"formula": "Ba3GeS5", "space_group": "Pnma", "property": "the gap, split-off energies, and Rashba and valley splittings of an insulator", "method": {"name": "a study of the band edges with spin–orbit coupling, starting from the crystal as relaxed in r²SCAN+rVV10", "program": "dft", "settings": {"functional": "r2SCAN"}, "run_in": "r²SCAN with spin–orbit coupling", "as_run": ["The DFT code calculated the crystal again in r²SCAN with spin–orbit coupling, self-consistently and with no atom moved."], "in_general": "The DFT code finds the band edges self-consistently with spin–orbit coupling, on the ground state's structure. A Rashba or other linear coefficient is half the slope at which the spins' branches part, from where time reversal joins them. In r²SCAN, split-off energies lie typically 5% under the measurements in Carrier and Wei (arXiv:cond-mat/0403409). One giant Rashba splitting matches Sakano's photoemission (arXiv:1205.3005). The gaps are too narrow. The DFT code gives the levels and spins. Our own scripts take their differences and slopes, and take the crystal field out of a split-off energy by Hopfield's model."}, "notes": ["The DFT code calculated the crystal again in r²SCAN with spin–orbit coupling, self-consistently and with no atom moved.", "The crystal has an inversion, which with time reversal keeps every level twofold, so no band's spins are split."], "structure": {"cell": {"a": 12.001, "b": 9.564, "c": 8.599}, "sites": [["Ba", "4c", 0.0203, 0.25, 0.1128], ["Ba", "8d", 0.182, 0.0179, 0.5761], ["Ge", "4c", 0.4008, 0.25, 0.8054], ["S", "4c", 0.2188, 0.25, 0.8493], ["S", "4c", 0.2657, 0.25, 0.3182], ["S", "4c", 0.4988, 0.25, 0.0201], ["S", "8d", 0.0557, 0.5593, 0.1801]], "relaxed_in": "r²SCAN+rVV10", "starting_structure": "a measured one from the Crystallography Open Database"}, "values": {"band_gap_with_spin–orbit_coupling_in_r²SCAN_in_eV": 2.51, "split-off_energy_of_the_valence_edge_in_r²SCAN_in_eV": null, "spin_splitting_at_the_valence_edge_in_r²SCAN_in_meV": 0, "linear_coefficient_of_the_valence_edge's_spin_splitting_in_r²SCAN_in_eV_Å": 0, "share_of_Rashba's_pattern_in_the_valence_edge's_spins_in_r²SCAN_in_%": 0, "share_of_the_valence_edge's_spins_on_one_axis_in_r²SCAN_in_%": null, "overall_share_of_the_valence_edge's_spins_on_one_axis_in_r²SCAN_in_%": null, "split-off_energy_of_the_conduction_edge_in_r²SCAN_in_eV": null, "spin_splitting_at_the_conduction_edge_in_r²SCAN_in_meV": 0, "linear_coefficient_of_the_conduction_edge's_spin_splitting_in_r²SCAN_in_eV_Å": 0, "share_of_Rashba's_pattern_in_the_conduction_edge's_spins_in_r²SCAN_in_%": 0, "share_of_the_conduction_edge's_spins_on_one_axis_in_r²SCAN_in_%": null, "overall_share_of_the_conduction_edge's_spins_on_one_axis_in_r²SCAN_in_%": null, "valley_splitting_of_the_valence_edge_in_r²SCAN_in_meV": 0}, "notes_on_the_results": {"notes": ["Band gap with the coupling: 2.51 eV, indirect, from Γ to a point near k = (0, 0, 0.42), against 2.52 eV without it. Here k is in the reciprocal axes of the conventional cell.", "Without the coupling, neither edge is a threefold level that lies clear of the other bands, so no split-off energy is given."]}, "run_times": {"this_calculation": ["r²SCAN single point, 2 runs (36 atoms): 38 s (12 k-points) and 39 s (54 k-points) on 4 vCPUs (Intel Xeon).", "r²SCAN single point with band energies, 3 runs (36 atoms, 12 k-points): from 29 s (bands at 7 k-points) to 73 s (bands at 15 k-points) on 4 vCPUs, summing to 2.8 min.", "r²SCAN+SOC single point with band energies (36 atoms, 12 k-points, with a search for the band edges over many further k-points): 71 s on 16 vCPUs (AMD EPYC).", "Together these used 35 vCPU-minutes."]}}